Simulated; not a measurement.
{"title": "On fluorinated α-Al₂O₃(0001), with 10.2 F per nm², TiCl₄ hands one Cl to one Al atom, and leaves with one of the surface's halogen atoms", "sort": "barrier of a ligand exchange", "process": "A model of a step in thermal atomic layer etching. Materials and reagents are varied systematically, so this pair needn't be a known or workable etch.", "equation": "F* + TiCl₄ → Cl* + TiFCl₃", "notation": "A star marks what is bound to the surface. Each gas is the one written molecule, though some would condense or form dimers, as those of Al and Ga do strongly.", "surface": "fluorinated α-Al₂O₃(0001), with 10.2 F per nm². The reacting atom is one of the top Al atoms, chosen for its bonds to F. It starts with 2 O and 2 F as neighbours, of which 1 F is terminal. Only paths that hand the ligand to that atom were searched.", "series": [{"series": "On fluorides and fluorinated surfaces, TiCl₄ hands one Cl to a metal atom, and leaves with one of the surface's halogen atoms", "what_changes": "the surface", "here": "fluorinated α-Al₂O₃(0001), with 10.2 F per nm²"}, {"series": "On surfaces of Al₂O₃ that end in a halide, TiCl₄ hands one Cl to a metal atom, and leaves with one of the surface's halogen atoms", "what_changes": "the face or the site", "here": "fluorinated α-Al₂O₃(0001), with 10.2 F per nm²"}, {"series": "On fluorinated α-Al₂O₃(0001), with 10.2 F per nm², a reagent hands one Cl to one Al atom, and leaves with one of the surface's halogen atoms", "what_changes": "the reagent", "here": "TiCl₄"}, {"series": "On fluorinated α-Al₂O₃(0001), with 10.2 F per nm², MCl₄ hands one Cl to one Al atom, and leaves with one of the surface's halogen atoms", "what_changes": "the central atom M", "here": "Ti"}, {"series": "On fluorinated α-Al₂O₃(0001), with 10.2 F per nm², TiCl₄ hands one Cl after another to one Al atom", "what_changes": "the number that the atom has already", "here": 0}], "method": {"slab": "The slab was cut from the bulk crystal, with 4 Al–O₃–Al layers, of which the lowest is held. Some of the top layer's O were each exchanged for two F, at places that were sought with the learned potential PET-MAD and ranked in r²SCAN+rVV10. Its back has the same ending, which is held too. For this record DFT relaxed all but the 42 held atoms of the slab's 154 (Al₅₆O₇₀F₂₈), in a periodic cell of 12.58 by 12.58 Å at 120° (1.37 nm²) that is 27.5 Å high.", "dft": "Plane-wave PAW DFT, with a cutoff of 570 eV (around which the plane waves fade out), the Γ point alone, Gaussian smearing of 0.02 eV and a dipole correction. Each gas is one molecule in a box, at the same cutoff. Structures were converged on r²SCAN+rVV10's own forces, to 0.03 eV/Å unless a doubt says otherwise, by our optimiser, in which a learned potential only chooses the next point. Each energy is then a single point with a search for lower electronic states, magnetic ones included. The values in HSE06-D3(BJ), rev-vdW-DF2, RPBE and ωB97M-V are such single points on r²SCAN+rVV10's structures, and not those methods' own minima or saddles. RPBE has no dispersion term, so can put a state that dispersion binds, as it does a large adsorbed molecule, far too high.", "search": "Paths were searched with the potential PET-MAD (PET-MAD-S 1.6, learned from r²SCAN without spin), with D3(BJ) added. From 60 choices of reacting atoms it relaxed 224 poses with the bonds half made, tried to climb from 41 of them to saddles, and drove the bonds from 20 other starts, and found 18 paths, repeats included. The choices were of these sorts: Ti goes to a terminal F of the same Al atom; Ti goes to a terminal F that isn't bonded to that Al atom; Ti goes to a bridging F of the same Al atom; Ti goes to a bridging F that isn't bonded to that Al atom. 5 of the lowest paths were then tried in DFT. The record gives one that runs downhill from the gas if there is one, and otherwise the lowest, preferring those without side reactions. Each saddle has a negative curvature in DFT, and was followed down on both sides. A lower path, or another reaction altogether, may exist. Any barrier between the gas and the path's start wasn't searched for in DFT. Where a path's products lie above its saddle, it was ranked mostly by their energy in the potential. The potential also searched for deeper bound states, from about 30 starts in which the ligand had already passed.", "zero_point_terms": "They are harmonic, from the vibrations of 10 atoms at and around the reacting bonds, with all the others held.", "warnings": "The optimiser's points go through the program's interface for dynamics, which can warn of a trajectory's energy whenever the search jumps to an unrelated structure. A real change of electronic state at a given structure shows against its single point, and is then listed as a doubt."}, "known_errors": ["This sort missed our check against the temperatures at which chlorosilanes begin to exchange Cl for F on fluoride powders, which tests only an order. Over 14 cases, the path's highest point over the free reagent in r²SCAN+rVV10 put 16 of 22 like pairs (73%) in the measured order, where the mark was 75% and chance gives 50%. No other reagent or sort of surface was tested. Si(CH₃)₄, which doesn't react, lay above SiCl₄ on 5 of the 5 fluorides that have both values, where the mark was 5 of 6. No single step's measured barrier was found.", "A search with twice the effort and another seed led DFT to a highest saddle or a product over 0.1 eV lower in 8 of 28 repeated cases (by up to 1.19 eV), and to another sort of outcome in 3. On bare oxides alone, it found a lower one in 4 of 7. A finer k-mesh changed 14 cases' energies by 0.003 eV on average (0.4% of their mean size), and by at most 0.01.", "Molecules and crystals passed our check of the changes between like cases, against measured or tabulated enthalpies, which include the vibrations that these energies lack. r²SCAN+rVV10's mean errors, with their shares of the enthalpies' mean size, were 0.17 eV (5%) for 19 sublimations of halides, 0.10 eV (9%) for 13 gaseous dimers and adducts, 0.31 eV (33%) for 9 gas reactions that each exchange two to four F for Cl (half of it from InF₃ alone) and 0.33 eV (35%) for 4 reactions that form gaseous acetylacetonates. In the first two groups its values mostly lie above the enthalpies. On r²SCAN+rVV10's structures the four shares were 4, 8, 50 and 52% in HSE06-D3(BJ); 11, 10, 39 and 46% in rev-vdW-DF2; 43, 42, 41 and 53% in RPBE; 4, 5, 35 and 24% in ωB97M-V.", "Energies are electronic ones, extrapolated to no smearing, with no zero-point, thermal or entropy terms and no spin–orbit coupling. They hold for this slab and coverage, and the slab's size wasn't varied for this case."], "doubts": ["Some of these results are doubtful; see the notes after them."], "reacting_bonds": {"site_and_mechanism": "Ti goes to a terminal F of the same Al atom", "bonds_to_form": ["Cl158–Al144", "Ti155–F153"], "bonds_to_break": ["Ti155–Cl158"], "bonds_free_to_break_or_stay": ["F153–Al144"]}, "outcome": "One saddle was found on the path. This path's largest rise is from the path's end to the products apart. Off this path, a larger rise is the leaving molecule's desorption (with any later settling of the surface), after the exchange, from the most strongly bound state that a separate search found.", "values": [{"quantity": "barrier", "definition": "The energy of the saddle less that of the path's start.", "eV": {"r²SCAN+rVV10": 0.07, "HSE06-D3(BJ)": 0.07, "rev-vdW-DF2": 0.07, "RPBE": 0.06, "ωB97M-V": 0.02}, "agreement": "The slab's 4 methods with dispersion span 0.05 eV.", "zero_point_term_to_add_eV": {"r²SCAN+rVV10": -0.01}}, {"quantity": "saddle's energy from the gas", "definition": "The energy of the saddle less that of the reactants apart. It's negative where the saddle lies below the gas's level.", "eV": {"r²SCAN+rVV10": -0.79, "HSE06-D3(BJ)": -0.86, "rev-vdW-DF2": -0.56, "RPBE": 0.31, "ωB97M-V": -0.83}, "agreement": "The slab's 4 methods with dispersion agree on the sign, and span 0.30 eV, or 38% of r²SCAN+rVV10's value. RPBE, without dispersion, has the opposite sign to r²SCAN+rVV10.", "zero_point_term_to_add_eV": {"r²SCAN+rVV10": 0.01}}, {"quantity": "reverse barrier", "definition": "The energy of the saddle less that of the path's end.", "eV": {"r²SCAN+rVV10": 0.23, "HSE06-D3(BJ)": 0.19, "rev-vdW-DF2": 0.14, "RPBE": -0.02, "ωB97M-V": 0.2}, "agreement": "The slab's 4 methods with dispersion span 0.09 eV, or 39% of r²SCAN+rVV10's value.", "zero_point_term_to_add_eV": {"r²SCAN+rVV10": -0.01}}, {"quantity": "largest rise", "definition": "Each method's own largest rise from one state to a later one, between the reactants and the products, among the path's states that it calculated. In r²SCAN+rVV10 it's from the path's end to the products apart.", "eV": {"r²SCAN+rVV10": 1.01, "HSE06-D3(BJ)": 0.99, "rev-vdW-DF2": 0.7, "RPBE": 0.33, "ωB97M-V": 0.96}, "agreement": "The slab's 4 methods with dispersion span 0.31 eV, or 31% of r²SCAN+rVV10's value.", "zero_point_term_to_add_eV": {"r²SCAN+rVV10": -0.03}}, {"quantity": "adsorption energy", "definition": "The energy of the path's start less that of the reactants apart. It's negative where the gas binds. That state is a chemically bound adduct, with Ti155–F153 formed. Only places near the reacting sites were searched.", "eV": {"r²SCAN+rVV10": -0.86, "HSE06-D3(BJ)": -0.92, "rev-vdW-DF2": -0.63, "RPBE": 0.26, "ωB97M-V": -0.85}, "agreement": "The slab's 4 methods with dispersion agree on the sign, and span 0.29 eV, or 34% of r²SCAN+rVV10's value. RPBE, without dispersion, has the opposite sign to r²SCAN+rVV10.", "zero_point_term_to_add_eV": {"r²SCAN+rVV10": 0.02}}, {"quantity": "reaction energy", "definition": "The energy of the products apart less that of the reactants apart. It's negative where the step releases energy. The surface after was relaxed from this path's end, and may not be in its lowest form.", "eV": {"r²SCAN+rVV10": -0.01, "HSE06-D3(BJ)": -0.06, "rev-vdW-DF2": 0.0, "RPBE": 0.01, "ωB97M-V": -0.07}, "agreement": "The slab's 4 methods with dispersion span 0.07 eV.", "zero_point_term_to_add_eV": {"r²SCAN+rVV10": -0.01}}, {"quantity": "reaction energy before anything leaves", "definition": "The energy of the path's end less that of the reactants apart.", "eV": {"r²SCAN+rVV10": -1.02, "HSE06-D3(BJ)": -1.05, "rev-vdW-DF2": -0.7, "RPBE": 0.33, "ωB97M-V": -1.03}, "agreement": "The slab's 4 methods with dispersion agree on the sign, and span 0.35 eV, or 34% of r²SCAN+rVV10's value. RPBE, without dispersion, has the opposite sign to r²SCAN+rVV10.", "zero_point_term_to_add_eV": {"r²SCAN+rVV10": 0.02}}, {"quantity": "desorption energy of what leaves", "definition": "The energy of the products apart less that of the path's end. It includes the surface's relaxation afterwards, and no barrier to it was searched for.", "eV": {"r²SCAN+rVV10": 1.01, "HSE06-D3(BJ)": 0.99, "rev-vdW-DF2": 0.7, "RPBE": -0.32, "ωB97M-V": 0.96}, "agreement": "The slab's 4 methods with dispersion agree on the sign, and span 0.31 eV, or 31% of r²SCAN+rVV10's value. RPBE, without dispersion, has the opposite sign to r²SCAN+rVV10.", "zero_point_term_to_add_eV": {"r²SCAN+rVV10": -0.03}}, {"quantity": "energy of the deepest bound state that a separate search found", "definition": "From the reactants apart. The potential proposed it, and DFT relaxed it. The way into it wasn't calculated. In it the exchange is done, and the molecule that is to leave is still adsorbed. It has the bonds Al142–F153 1.83, Al144–Cl158 2.07, F152–Ti155 2.15, F153–Ti155 1.96, Ti155–Cl156 2.17, Ti155–Cl157 2.16 and Ti155–Cl159 2.16 Å.", "eV": {"r²SCAN+rVV10": -1.16, "HSE06-D3(BJ)": -1.2, "rev-vdW-DF2": -0.89, "RPBE": -0.08, "ωB97M-V": -1.14}, "agreement": "The slab's 4 methods with dispersion agree on the sign, and span 0.31 eV, or 27% of r²SCAN+rVV10's value. RPBE, without dispersion, has the same sign as r²SCAN+rVV10."}, {"quantity": "rise from that state", "definition": "The energy of the leaving gas and the surface after the step, less that state's. It is the leaving molecule's desorption (with any later settling of the surface), after the exchange, from the most strongly bound state that a separate search found. It matters only if the molecule reaches that state. The other values count from the path's own states.", "eV": {"r²SCAN+rVV10": 1.15, "HSE06-D3(BJ)": 1.14, "rev-vdW-DF2": 0.89, "RPBE": 0.08, "ωB97M-V": 1.07}, "agreement": "The slab's 4 methods with dispersion span 0.26 eV, or 23% of r²SCAN+rVV10's value."}], "rate_constants": {"about": "log₁₀ of rates in s⁻¹ over one saddle at one site, by harmonic transition-state theory. Each takes its method's energies, and r²SCAN+rVV10's quantum vibrations of the atoms that the zero-point terms cover, with those under 50 cm⁻¹ raised to that. The spread is that of the methods with dispersion. It isn't the whole error, since tunnelling, other paths, anharmonic motion and the other atoms' entropy are left out. None is given where a barrier is too low for the theory, or from a molecule that the method binds by under 3kT. They haven't been checked against measurements, and aren't rates of growth or etching.", "tables": [{"of": "From the path's start over the saddle. The molecule can desorb instead, so this doesn't rank gases by how readily they react. The products lie above this saddle, so the whole step can be far slower.", "rates": [{"celsius": 150, "log10_per_second": {"r²SCAN+rVV10": 11.8, "HSE06-D3(BJ)": 11.9, "rev-vdW-DF2": 11.8, "RPBE": null, "ωB97M-V": null}}, {"celsius": 250, "log10_per_second": {"r²SCAN+rVV10": 12.0, "HSE06-D3(BJ)": 12.0, "rev-vdW-DF2": 11.9, "RPBE": null, "ωB97M-V": null}}, {"celsius": 350, "log10_per_second": {"r²SCAN+rVV10": 12.1, "HSE06-D3(BJ)": 12.1, "rev-vdW-DF2": 12.1, "RPBE": null, "ωB97M-V": null}}]}, {"of": "Backwards from the path's end over the saddle. The molecule can desorb instead, so this doesn't rank gases by how readily they react.", "rates": [{"celsius": 150, "log10_per_second": {"r²SCAN+rVV10": 10.0, "HSE06-D3(BJ)": 10.5, "rev-vdW-DF2": 11.1, "RPBE": null, "ωB97M-V": 10.4}, "spread_in_decades": 1.1}, {"celsius": 250, "log10_per_second": {"r²SCAN+rVV10": 10.6, "HSE06-D3(BJ)": 11.0, "rev-vdW-DF2": 11.4, "RPBE": null, "ωB97M-V": 10.9}, "spread_in_decades": 0.8}, {"celsius": 350, "log10_per_second": {"r²SCAN+rVV10": 10.9, "HSE06-D3(BJ)": 11.3, "rev-vdW-DF2": 11.7, "RPBE": null, "ωB97M-V": 11.2}, "spread_in_decades": 0.8}]}]}, "notes": ["The potential also found a route to the products apart with no saddle, whose top it puts at +0.0 eV, so the gas may be able to leave without crossing this one.", "The bond Ti155–F153 is already made at the path's start, so the reagent is chemically bound there, and any barrier to that bond's forming is unknown."], "states": {"about": "All of these are r²SCAN+rVV10's, unless a key names another method. An atom's number is its place in the cell, and a bonded neighbour is any atom within about 1.3 times the sum of the covalent radii, which at a saddle can be a mere contact. Energies count from the surface before the step, with any arriving gas far away. An imaginary wavenumber is from DFT's curvature along a direction that the optimiser's model gave, so its size is a lower limit. A slab's gap and edges are those of the whole thin slab at its k-points, surface states and underside included, so they aren't the material's own. Where a molecule has no bound empty level, its LUMO is a state of its box. The dipole is the whole cell's, and is positive where its positive end is on top. A bond is called parted once it's over a fifth longer than at first, so its atoms can still be bonded neighbours.", "in_order": [{"state": "the surface before the step", "is": "a minimum", "lengths_Å": {"F153–Al144": 1.63}, "bonded_neighbours_Å": {"Al144": "F153 1.63, F137 1.87, O130 1.75, O125 1.75", "F153": "Al144 1.63"}, "bader_charges_e": {"Al144": 2.6, "F153": -0.86}, "gap_eV": {"r²SCAN+rVV10": 6.53, "HSE06-D3(BJ)": 7.62}, "band_edges_from_the_vacuum_eV": {"r²SCAN+rVV10": {"highest_filled": -10.26, "lowest_empty": -3.73}, "HSE06-D3(BJ)": {"highest_filled": -11.18, "lowest_empty": -3.56}}, "dipole_e_Å": -0.01}, {"state": "the arriving gas", "is": "a molecule of TiCl₄", "lengths_Å": {"Ti155–Cl158": 2.17}, "bonded_neighbours_Å": {"Ti155": "Cl156 2.17, Cl159 2.17, Cl158 2.17, Cl157 2.17", "Cl158": "Ti155 2.17"}, "bader_charges_e": {"Ti155": 2.03, "Cl158": -0.51}, "homo_lumo_gap_eV": {"r²SCAN+rVV10": 4.07, "HSE06-D3(BJ)": 5.11}}, {"state": "the path's start", "is": "a minimum", "energy_eV": -0.86, "lengths_Å": {"Cl158–Al144": 2.18, "Ti155–F153": 1.96, "Ti155–Cl158": 2.69, "F153–Al144": 1.83}, "bonded_neighbours_Å": {"Al144": "O125 1.76, O130 1.76, F153 1.83, F137 2.16, Cl158 2.18", "F153": "Al144 1.83, Ti155 1.96", "Ti155": "F153 1.96, Cl157 2.16, Cl156 2.16, Cl159 2.16, Cl158 2.69", "Cl158": "Al144 2.18, Ti155 2.69"}, "bader_charges_e": {"Al144": 2.58, "F153": -0.81, "Ti155": 2.09, "Cl158": -0.76, "sum over the atoms from the gas": 0.0}, "gap_eV": {"r²SCAN+rVV10": 3.48, "HSE06-D3(BJ)": 4.52}, "dipole_e_Å": 0.65}, {"state": "the saddle", "is": "a saddle", "energy_eV": -0.79, "lengths_Å": {"Cl158–Al144": 2.12, "Ti155–F153": 1.9, "Ti155–Cl158": 3.33, "F153–Al144": 1.9}, "angles_deg": {"Ti155–Cl158–Al144": 76, "F153–Al144–Cl158": 90, "Cl158–Ti155–F153": 58, "Al144–F153–Ti155": 134}, "imaginary_wavenumber_per_cm": 25, "bonded_neighbours_Å": {"Al144": "O125 1.77, O130 1.77, F153 1.90, F137 2.24, Cl158 2.12", "F153": "Al144 1.90, Ti155 1.90", "Ti155": "F153 1.90, Cl157 2.15, Cl159 2.15, Cl156 2.15", "Cl158": "Al144 2.12"}, "bader_charges_e": {"Al144": 2.57, "F153": -0.79, "Ti155": 2.11, "Cl158": -0.8}, "gap_eV": {"r²SCAN+rVV10": 3.36, "HSE06-D3(BJ)": 4.45}, "dipole_e_Å": 0.81, "other_bonds_since_the_reactants": "F137–Al144 parted"}, {"state": "the path's end", "is": "a minimum", "energy_eV": -1.02, "lengths_Å": {"Cl158–Al144": 2.1, "Ti155–F153": 1.95, "Ti155–Cl158": 4.16, "F153–Al144": 1.84}, "bonded_neighbours_Å": {"Al144": "O130 1.78, O125 1.78, F153 1.84, Cl158 2.10", "F153": "Al144 1.84, Ti155 1.95", "Ti155": "F153 1.95, F151 2.19, Cl159 2.16, Cl156 2.16, Cl157 2.17", "Cl158": "Al144 2.10"}, "bader_charges_e": {"Al144": 2.57, "F153": -0.82, "Ti155": 2.13, "Cl158": -0.8}, "gap_eV": {"r²SCAN+rVV10": 3.08, "HSE06-D3(BJ)": 4.18}, "dipole_e_Å": 0.7, "other_bonds_since_the_reactants": "F151–Ti155 formed, and F137–Al144 parted"}, {"state": "the surface after the step", "is": "a minimum", "lengths_Å": {"Cl158–Al144": 2.06}, "bonded_neighbours_Å": {"Al144": "O130 1.75, O125 1.76, F137 1.88, Cl158 2.06", "Cl158": "Al144 2.06"}, "bader_charges_e": {"Al144": 2.56, "Cl158": -0.81}, "gap_eV": {"r²SCAN+rVV10": 5.88, "HSE06-D3(BJ)": 6.74}, "band_edges_from_the_vacuum_eV": {"r²SCAN+rVV10": {"highest_filled": -9.49, "lowest_empty": -3.61}, "HSE06-D3(BJ)": {"highest_filled": -10.17, "lowest_empty": -3.43}}, "dipole_e_Å": 0.08}, {"state": "the leaving gas", "is": "a molecule of TiCl₃F", "lengths_Å": {"Ti155–F153": 1.74}, "bonded_neighbours_Å": {"F153": "Ti155 1.74", "Ti155": "F153 1.74, Cl156 2.18, Cl157 2.18, Cl159 2.18"}, "bader_charges_e": {"F153": -0.59, "Ti155": 2.13}, "homo_lumo_gap_eV": {"r²SCAN+rVV10": 4.17, "HSE06-D3(BJ)": 5.21}}]}, "structures": {"about": "Positions in Å of the reacting groups and the atoms that hold them, with the vacuum along +z. The minima and saddles are r²SCAN+rVV10's. The slab is periodic in its plane, so two bonded atoms may be printed a cell apart.", "the path's start": "O125 6.87 0.41 14.77; O130 4.07 -0.01 14.76; F137 5.07 2.59 14.68; Al144 5.39 0.70 15.68; F151 6.30 -3.55 17.11; F153 5.39 -0.63 16.94; Ti155 4.78 -0.21 18.76; Cl156 2.80 0.61 19.06; Cl157 4.49 -2.28 19.27; Cl158 5.30 2.05 17.39; Cl159 6.15 0.48 20.28", "the saddle": "O125 6.85 0.39 14.78; O130 4.07 -0.02 14.75; F137 5.07 2.61 14.67; Al144 5.39 0.66 15.72; F151 6.31 -3.45 17.09; F153 5.25 -0.83 16.89; Ti155 4.74 -1.02 18.71; Cl156 3.09 0.22 19.30; Cl157 4.11 -3.03 19.15; Cl158 5.44 1.96 17.40; Cl159 6.45 -0.62 19.95", "the path's end": "O125 6.85 0.38 14.79; O130 4.08 -0.05 14.79; F137 5.08 2.67 14.65; Al144 5.41 0.54 15.81; F151 6.28 -3.33 17.04; F153 5.46 -0.95 16.89; Ti155 5.20 -2.07 18.47; Cl156 3.97 -0.61 19.48; Cl157 3.93 -3.83 18.62; Cl158 5.32 1.94 17.37; Cl159 6.91 -2.22 19.76", "the deeper bound state": "O125 6.86 0.42 14.73; O130 4.08 -0.03 14.76; F137 5.05 2.57 14.81; Al142 1.79 -2.37 15.62; Al144 5.36 0.87 15.53; F152 1.59 -1.38 17.02; F153 1.95 -3.65 16.92; Ti155 1.53 -2.80 18.63; Cl156 2.93 -1.53 19.69; Cl157 1.70 -4.68 19.69; Cl158 5.34 1.14 17.58; Cl159 -0.53 -2.22 18.96"}, "notes_on_the_results": {"doubts": ["In the path's start a ligand has all but passed to the reacting atom, so the adsorption energy includes most of its transfer."]}, "run_times": ["search for a molecule's low forms with the learned potential OrbMol-v2, 2 runs (5 atoms): 14 to 16 s each on 8 vCPUs (AMD EPYC).", "search for the step's paths with the learned potential PET-MAD and D3(BJ) (159 atoms): 5,870 s on 16 vCPUs (Intel Xeon).", "r²SCAN+rVV10 relaxation, with the learned potential PET-MAD choosing the steps, 12 runs (154 to 159 atoms): 126 to 1,001 s each on 16 vCPUs (AMD EPYC, Intel Xeon).", "r²SCAN+rVV10 single point, with a search for lower electronic states, 13 runs (154 to 159 atoms): 59 to 177 s each on 16 vCPUs (AMD EPYC, Intel Xeon).", "r²SCAN+rVV10 relaxation of a molecule in the DFT code, with the learned potential PET-MAD choosing the steps, 3 runs (5 atoms): 20 to 22 s each on 8 vCPUs (AMD EPYC).", "r²SCAN+rVV10 single point of a molecule in the DFT code, with a search for lower electronic states, 5 runs (5 atoms): 30 to 44 s each on 8 vCPUs (AMD EPYC).", "r²SCAN+rVV10 search for saddles and their ends in the DFT code, with the learned potential PET-MAD choosing the steps (159 atoms): 1,944 s on 16 vCPUs (AMD EPYC).", "rev-vdW-DF2 single point of a molecule in the DFT code, with a search for lower electronic states, 4 runs (5 atoms): 15 to 27 s each on 8 vCPUs (AMD EPYC).", "RPBE single point of a molecule in the DFT code, with a search for lower electronic states, 4 runs (5 atoms): 8 to 14 s each on 8 vCPUs (AMD EPYC).", "HSE06-D3(BJ) single point of a molecule in the DFT code, with a search for lower electronic states, 2 runs (5 atoms): 21 to 23 s each on 8 vCPUs (AMD EPYC).", "ωB97M-V single point of a molecule in the DFT code, with a search for lower electronic states, 2 runs (5 atoms): 53 to 58 s each on 8 vCPUs (AMD EPYC).", "rev-vdW-DF2 single point, with a search for lower electronic states, 4 runs (154 to 159 atoms): 49 to 64 s each on 16 vCPUs (AMD EPYC, Intel Xeon).", "RPBE single point, with a search for lower electronic states, 4 runs (154 to 159 atoms): 25 to 76 s each on 16 vCPUs (AMD EPYC, Intel Xeon).", "HSE06-D3(BJ) single point, with a search for lower electronic states, 3 runs (154 atoms): 13 to 18 s each on one H200.", "ωB97M-V single point, with a search for lower electronic states, 3 runs (154 atoms): 22 to 31 s each on one H200.", "rev-vdW-DF2 single points on 4 structures in the DFT code, with a search for lower electronic states (159 atoms): 150 s on 16 vCPUs (AMD EPYC).", "RPBE single points on 4 structures in the DFT code, with a search for lower electronic states (159 atoms): 290 s on 16 vCPUs (Intel Xeon).", "HSE06-D3(BJ) single points on 4 structures in the DFT code, with a search for lower electronic states (159 atoms): 54 s on one H200.", "ωB97M-V single points on 4 structures in the DFT code, with a search for lower electronic states (159 atoms): 121 s on one H200.", "r²SCAN+rVV10 force constants by finite differences in the DFT code, 5 runs (154 to 159 atoms): 257 to 573 s each on 16 vCPUs (AMD EPYC).", "r²SCAN+rVV10 force constants by finite differences in the DFT code, 2 runs (5 atoms): 84 to 97 s each on 8 vCPUs (AMD EPYC).", "search for bound states with the learned potential PET-MAD and D3(BJ) (159 atoms): 352 s on 16 vCPUs (Intel Xeon).", "HSE06-D3(BJ) single point, with a search for lower electronic states (159 atoms): 17 s on one H100.", "ωB97M-V single point, with a search for lower electronic states (159 atoms): 30 s on one H100.", "search for low forms with the learned potential PET-MAD and D3(BJ) (154 atoms): 2,393 s on 16 vCPUs (AMD EPYC).", "r²SCAN+rVV10 relaxation of a molecule in the DFT code, with the learned potential OrbMol-v2 choosing the steps, 2 runs (5 atoms): 15 to 17 s each on 16 vCPUs (AMD EPYC).", "HSE06-D3(BJ) single point of a molecule in the DFT code, with a search for lower electronic states (5 atoms): 10 s on one H100.", "ωB97M-V single point of a molecule in the DFT code, with a search for lower electronic states, 2 runs (5 atoms): 13 to 16 s each on one H200.", "HSE06-D3(BJ) single point of a molecule in the DFT code, with a search for lower electronic states (5 atoms): 14 s on one H200."]}